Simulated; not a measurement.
{"formula": "Y4ZrRh3", "space_group": "I4/mcm", "property": "electric field gradients and quadrupole couplings", "method": {"name": "r²SCAN", "program": "dft", "known_error": "In our tests on 74 crystals, none a known magnet or with a U, 83 quadrupole couplings lay typically 10% from the measured ones, but small ones can be far off, and in four salts with nearly degenerate d orbitals Fe's Mössbauer splittings were mostly 1.6 to 3 times too large."}, "notes": ["The gradients are for atoms at rest. Vzz is the tensor's principal value of largest size. A coupling is the size of eQVzz/h, for the isotope's tabulated quadrupole moment Q (Stone, IAEA, INDC(NDS)-0833, 2021). A site's number counts its element's sites in the structure's order.", "The gradients are those of the magnetic state, whose order, uneven filling of the orbitals or slight distortion can give a site a gradient or an asymmetry that the structure's symmetry forbids. Where it makes a site's atoms differ, the largest is given. An NQR line leaves out the hyperfine field of that order, which would split it."], "caution": "Some of these results are doubtful; see the notes after them.", "structure": {"cell": {"a": 10.911, "c": 6.031}, "sites": [["Y", "16k", 0.0818, 0.2122, 0], ["Zr", "4b", 0, 0.5, 0.25], ["Rh", "4a", 0, 0, 0.25], ["Rh", "8h", 0.1476, 0.6476, 0]], "relaxed_in": "r²SCAN", "starting_structure": "a calculated one from the Alexandria database"}, "values": {"sites": {"Y": {"Vzz_1e21_V_per_m2": -4.01, "asymmetry": 0.94}, "Zr": {"Vzz_1e21_V_per_m2": 4.14, "asymmetry": 0.0, "Vzz_axis": "along c (towards a neighbouring Zr)", "isotope": "91Zr", "quadrupole_coupling_size_MHz": 17.6, "highest_NQR_line_MHz": 5.29}, "Rh1": {"Vzz_1e21_V_per_m2": -13.4, "asymmetry": 0.0}, "Rh2": {"Vzz_1e21_V_per_m2": -7.91, "asymmetry": 0.22}}}, "ground_state": {"method": "r²SCAN", "program": "dft", "energy_above_hull_meV_per_atom": 51, "magnetic_order": "ferromagnetic", "kind_of_order_is_decided_in_this_method": false}, "notes_on_the_results": {"notes": ["At Y, Rh1 and Rh2, a coarser mesh of k-points may change the gradient by up to a quarter, or by 0.04 × 10²¹ V/m² where it is small.", "Where the asymmetry is near 1, Vzz's sign and axis say little.", "The remaining notes are on the crystal's structure and ground state.", "The magnetic order is undecided, since the lowest states are too close to rank with confidence. DFT often gives a metal weak moments that the real one lacks, so this one's may not be real."]}, "run_times": {"this_property": ["r²SCAN single point with electric field gradients, 2 runs (16 atoms, spin-polarised): 63 s (256 k-points) and 2.1 min (648 k-points) on 16 vCPUs (Intel Xeon)."]}}